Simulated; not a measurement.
{"material": "amorphous SiO₂/largely crystalline HfO₂ with an oxide layer of 75% Sr and 25% Te", "family": "dipole layers between amorphous silica and largely crystalline hafnia", "design": {"dopant": "Te", "codopant": "Sr", "share": 75}, "added_cations_1e14_per_cm2": {"Sr": 5.44, "Te": 1.81}, "method": "Learned potentials made this structure. NEP89 quenched the two films, and PET-MAD relaxed them, and then, with every mass set to 25 u, melted the middle of the stack at 5000 K, held it at 3200 K for 4.5 ps, cooled it to 1400 K in 9 ps and then to 100 K, and relaxed it. r²SCAN at 500 eV (PAW, Γ point, dipole correction) then relaxed it for up to 12 steps, towards 0.12 eV/Å. Atoms tagged 0 stayed where the potentials put them, and those tagged 2 moved as one body. The undoped stacks' and crystalline oxides' values were calculated beforehand in the DFT code, with the same PAW files. A threshold shift is the vacuum step of a blank, which is the same stack with a layer of HfO₂, less this stack's.", "check_against_measurements": "This method missed its check: for six elements, differences between mean shifts were 0.32 V off, where 0.25 was allowed and predicting no change gives 0.44. That supports a large change's direction, and not its size. The other quantities are unchecked. Measured with Sr alone, in other stacks: the most negative of five caps of unknown dose (Kirsch et al., Applied Physics Letters, 2008), whose shifts were 0.25 to 0.6 V in size (Sivasubramani et al., VLSI Symposium 2007). No measured shift was compared for Te.", "limits": "There is no silicon channel, gate metal or fixed charge, and the layer was put at the interface by hand. The potentials have no explicit long-range electrostatics. PET-MAD's energies favour large dipoles more than r²SCAN's do, so it probably exaggerates differences between layers. The slab's free faces can set its gap. The melt's height is fixed by an assumed volume for each oxide, which the added thickness mostly repeats.", "note": "This is one small glass. Its step scatters from glass to glass by 0.6 to 1.2 V, depending on the layer, so only the mean of many is a prediction. A state's shares are as the DFT code divides it among the atoms, and another division would give other shares.", "zero_of_the_shifts": "The blank only adds HfO₂ to HfO₂, which should shift nothing, yet its vacuum step lies 0.26 ± 0.05 V from that of the stack with no layer, for an unknown cause. So the zero of these shifts is unsure by about that much, and those from the blank were mostly more negative than the measured ones.", "threshold_shift_of_all_cells_V": {"mean": -1.175, "standard_error": 0.09, "cells": 128, "mean_from_the_stack_with_no_layer": -0.911}, "r2SCAN": {"vacuum_step_hafnia_less_silica_eV": -0.475, "slab_gap_eV": 3.868, "highest_filled_state_shares": {"O": 0.88, "Si": 0.02, "Hf": 0.02, "Te": 0.08, "Sr": 0.01}, "lowest_empty_state_shares": {"O": 0.43, "Si": 0.02, "Hf": 0.07, "Te": 0.44, "Sr": 0.02}, "threshold_shift_V": -1.169, "largest_force_left_eV_per_angstrom": 0.093, "dopants": {"Sr": {"effective_coordination_number": 5.23, "oxygen_bond_angstrom": 2.513, "share_of_its_oxygens_on_Si": 0.46, "share_of_its_oxygens_on_Hf": 0.57}, "Te": {"effective_coordination_number": 2.97, "oxygen_bond_angstrom": 1.896, "share_of_its_oxygens_on_Si": 0.33, "share_of_its_oxygens_on_Hf": 0.67}}, "Si_O_Si_bridges": 42, "oxygens_on_one_Si": 12, "O_O_bonds": 0}, "structure_from_the_learned_potentials": {"cell_angstrom": [10.5, 10.5, 29.0], "elements": "O O O O O O Si Si Si O O O Si O Si Si Si Si O O O O O Si O O O Si O O Si O O O Si O O O Si O O Si O O O O O Si Si O Si O O O O O Si O O Si O Si O Si Si Si O O Si O O O O Hf Hf O Hf Hf O O Hf O O O Hf O O O O O O O Hf O Hf O O O O O Hf Hf O O O Hf Hf Hf O Hf O Hf O O O Hf O Hf O O O O O Hf O O O O O Hf O O Hf O Hf O O O Hf O O Hf Hf O O O Te O Sr O Sr O O O Sr Sr Sr O Te Sr O O", "tags": "110011000000110100011000011101011011011011000001000010111000010101010111122221121222212121222121212221222112111121121212212111122212111111112212111111111111111111", "positions_angstrom": [[10.42, 6.103, 12.26], [3.064, 5.502, 10.616], [2.245, 6.961, 5.806], [9.739, 0.756, 5.019], [1.378, 0.974, 10.782], [6.366, 10.24, 10.275], [4.377, 3.445, 6.587], [8.325, 4.834, 6.368], [2.793, 5.748, 6.734], [3.972, 4.904, 5.955], [1.731, 2.239, 8.657], [9.006, 8.667, 5.347], [4.577, 6.662, 14.558], [0.666, 8.285, 14.72], [6.05, 4.673, 8.595], [7.638, 0.374, 11.192], [5.438, 9.182, 6.423], [8.047, 7.608, 6.144], [8.058, 1.578, 6.79], [3.089, 2.897, 10.807], [3.962, 7.852, 10.461], [2.16, 9.079, 7.556], [0.265, 2.458, 6.596], [9.608, 6.411, 8.378], [4.755, 3.789, 8.147], [6.878, 3.909, 9.769], [1.841, 7.166, 16.52], [0.146, 10.418, 10.853], [3.973, 8.956, 5.748], [8.878, 3.988, 11.459], [6.451, 1.424, 6.668], [9.13, 0.446, 10.493], [2.072, 4.232, 12.884], [10.213, 9.863, 7.226], [9.983, 5.12, 11.104], [0.781, 4.287, 10.551], [1.187, 9.284, 5.149], [5.491, 6.009, 9.364], [5.946, 4.089, 14.018], [9.506, 5.06, 7.48], [9.333, 6.06, 9.911], [2.253, 4.224, 11.248], [5.422, 9.258, 8.067], [1.712, 4.614, 7.206], [3.032, 2.526, 6.474], [6.487, 8.022, 6.017], [5.645, 2.652, 5.956], [3.916, 6.516, 9.595], [9.346, 2.083, 5.93], [3.34, 6.514, 8.047], [2.411, 8.58, 6.021], [6.914, 4.845, 7.214], [5.659, 7.64, 13.871], [8.411, 7.38, 7.753], [0.562, 9.308, 9.722], [7.647, 9.931, 12.475], [2.563, 1.643, 9.916], [0.404, 7.352, 8.15], [8.251, 6.157, 5.431], [1.647, 2.975, 7.228], [6.047, 0.08, 5.864], [2.225, 8.169, 15.275], [5.942, 1.275, 8.201], [7.357, 3.502, 11.269], [10.173, 9.781, 5.605], [5.298, 0.075, 9.06], [8.738, 3.546, 5.446], [3.824, 0.618, 9.573], [0.667, 8.96, 8.17], [4.733, 5.146, 13.979], [0.253, 9.692, 12.249], [4.743, 6.626, 16.145], [9.335, 1.619, 16.945], [2.09, 4.459, 22.448], [9.088, 4.452, 22.455], [0.339, 0.317, 22.157], [0.344, 7.042, 23.55], [7.34, 8.008, 19.809], [5.673, 9.567, 20.327], [7.342, 5.568, 22.17], [0.185, 8.307, 19.829], [7.342, 0.318, 22.164], [5.593, 5.898, 23.981], [0.323, 3.039, 21.966], [3.84, 1.789, 23.55], [9.052, 4.306, 20.308], [2.089, 0.649, 23.967], [1.847, 1.798, 19.443], [5.587, 3.087, 23.934], [2.814, 9.582, 15.615], [2.099, 8.342, 23.913], [3.858, 8.291, 21.961], [0.335, 1.79, 23.549], [8.758, 8.754, 15.766], [3.849, 7.044, 23.549], [5.203, 2.632, 14.361], [9.094, 8.339, 23.927], [3.026, 6.54, 18.998], [2.095, 5.902, 23.973], [2.082, 3.089, 23.916], [5.594, 9.704, 22.445], [8.68, 3.34, 16.054], [9.09, 0.644, 23.974], [3.843, 0.318, 22.155], [5.599, 8.34, 23.924], [8.92, 0.327, 18.425], [5.602, 0.027, 18.496], [5.593, 4.453, 22.457], [4.288, 9.046, 18.14], [3.602, 2.992, 19.731], [7.395, 9.404, 18.263], [10.182, 7.66, 16.464], [5.585, 0.644, 23.972], [9.11, 9.56, 20.276], [7.606, 6.782, 18.1], [7.338, 1.79, 23.557], [3.46, 4.07, 18.101], [9.09, 9.703, 22.447], [10.452, 9.372, 18.001], [9.097, 5.897, 23.978], [3.848, 3.04, 21.968], [0.329, 6.813, 18.429], [3.846, 5.566, 22.165], [0.423, 3.022, 19.868], [5.627, 3.782, 20.11], [4.266, 1.378, 18.793], [9.075, 6.974, 20.175], [9.081, 3.087, 23.932], [7.336, 3.037, 21.971], [2.092, 9.708, 22.441], [7.826, 1.701, 14.796], [0.34, 5.565, 22.164], [3.94, 8.017, 19.819], [2.043, 4.225, 20.415], [9.156, 5.581, 18.595], [9.326, 1.751, 19.808], [2.06, 9.115, 20.188], [0.344, 4.225, 18.255], [1.982, 5.411, 17.714], [9.539, 5.712, 16.412], [0.338, 8.29, 21.964], [7.346, 7.044, 23.556], [7.502, 2.991, 19.814], [7.348, 8.288, 21.966], [10.179, 3.455, 14.671], [5.656, 6.947, 19.921], [0.912, 4.899, 14.381], [2.039, 4.47, 15.814], [9.602, 10.301, 14.217], [5.811, 0.358, 16.331], [6.202, 7.969, 11.612], [7.205, 1.908, 11.473], [7.082, 4.287, 15.15], [7.096, 1.382, 18.78], [2.307, 0.015, 17.804], [5.549, 5.338, 17.989], [6.53, 8.248, 16.193], [3.049, 7.245, 14.138], [6.115, 0.96, 14.578], [1.681, 7.758, 11.988], [6.493, 4.155, 12.472], [7.888, 3.945, 17.973]]}, "structure_after_r2SCAN": {"cell_angstrom": [10.5, 10.5, 29.0], "elements": "O O O O O O Si Si Si O O O Si O Si Si Si Si O O O O O Si O O O Si O O Si O O O Si O O O Si O O Si O O O O O Si Si O Si O O O O O Si O O Si O Si O Si Si Si O O Si O O O O Hf Hf O Hf Hf O O Hf O O O Hf O O O O O O O Hf O Hf O O O O O Hf Hf O O O Hf Hf Hf O Hf O Hf O O O Hf O Hf O O O O O Hf O O O O O Hf O O Hf O Hf O O O Hf O O Hf Hf O O O Te O Sr O Sr O O O Sr Sr Sr O Te Sr O O", "tags": "110011000000110100011000011101011011011011000001000010111000010101010111122221121222212121222121212221222112111121121212212111122212111111112212111111111111111111", "positions_angstrom": [[10.497, 6.075, 12.2], [3.131, 5.522, 10.584], [2.245, 6.961, 5.806], [9.739, 0.756, 5.019], [1.391, 1.003, 10.776], [6.395, 10.246, 10.244], [4.377, 3.445, 6.587], [8.325, 4.834, 6.368], [2.793, 5.748, 6.734], [3.972, 4.904, 5.955], [1.731, 2.239, 8.657], [9.006, 8.667, 5.347], [4.729, 6.694, 14.367], [0.911, 8.368, 14.478], [6.05, 4.673, 8.595], [7.672, 0.404, 11.136], [5.438, 9.182, 6.423], [8.047, 7.608, 6.144], [8.058, 1.578, 6.79], [3.149, 2.91, 10.744], [4.005, 7.899, 10.404], [2.16, 9.079, 7.556], [0.265, 2.458, 6.596], [9.608, 6.411, 8.378], [4.755, 3.789, 8.147], [6.934, 3.926, 9.721], [2.092, 7.256, 16.285], [0.14, 10.467, 10.808], [3.973, 8.956, 5.748], [8.975, 3.926, 11.374], [6.451, 1.424, 6.668], [9.139, 0.492, 10.386], [2.12, 4.198, 12.791], [10.213, 9.863, 7.226], [10.05, 5.095, 11.047], [0.856, 4.316, 10.44], [1.187, 9.284, 5.149], [5.518, 6.027, 9.334], [5.999, 4.113, 13.909], [9.506, 5.06, 7.48], [9.336, 6.057, 9.904], [2.314, 4.241, 11.178], [5.422, 9.258, 8.067], [1.712, 4.614, 7.206], [3.032, 2.526, 6.474], [6.487, 8.022, 6.017], [5.645, 2.652, 5.956], [3.947, 6.547, 9.576], [9.346, 2.083, 5.93], [3.34, 6.514, 8.047], [2.411, 8.58, 6.021], [6.914, 4.845, 7.214], [5.867, 7.592, 13.669], [8.411, 7.38, 7.753], [0.583, 9.335, 9.708], [7.708, 9.996, 12.436], [2.585, 1.65, 9.903], [0.404, 7.352, 8.15], [8.251, 6.157, 5.431], [1.647, 2.975, 7.228], [6.047, 0.08, 5.864], [2.462, 8.264, 15.052], [5.942, 1.275, 8.201], [7.431, 3.511, 11.208], [10.173, 9.781, 5.605], [5.3, 0.073, 9.059], [8.738, 3.546, 5.446], [3.825, 0.603, 9.565], [0.667, 8.96, 8.17], [4.782, 5.158, 13.836], [0.202, 9.747, 12.197], [4.894, 6.702, 15.952], [9.499, 1.577, 16.552], [2.36, 4.521, 22.144], [9.357, 4.515, 22.15], [0.608, 0.38, 21.852], [0.614, 7.104, 23.245], [7.593, 8.055, 19.517], [5.932, 9.635, 20.023], [7.611, 5.63, 21.865], [0.462, 8.369, 19.536], [7.611, 0.381, 21.859], [5.863, 5.961, 23.676], [0.593, 3.101, 21.661], [4.11, 1.852, 23.245], [9.315, 4.352, 20.015], [2.358, 0.712, 23.662], [2.138, 1.873, 19.165], [5.857, 3.149, 23.629], [3.051, 9.69, 15.33], [2.368, 8.404, 23.608], [4.127, 8.354, 21.657], [0.605, 1.853, 23.244], [8.994, 8.848, 15.538], [4.118, 7.106, 23.244], [5.279, 2.651, 14.21], [9.364, 8.402, 23.622], [3.196, 6.651, 18.801], [2.364, 5.965, 23.668], [2.352, 3.151, 23.611], [5.864, 9.766, 22.14], [8.793, 3.334, 15.782], [9.36, 0.706, 23.67], [4.113, 0.381, 21.85], [5.868, 8.403, 23.62], [9.151, 0.342, 18.124], [5.847, 0.086, 18.195], [5.863, 4.516, 22.153], [4.516, 9.127, 17.844], [3.887, 3.068, 19.441], [7.633, 9.445, 17.97], [10.415, 7.735, 16.196], [5.855, 0.706, 23.668], [9.38, 9.619, 19.966], [7.879, 6.833, 17.804], [7.608, 1.852, 23.252], [3.751, 4.182, 17.837], [9.359, 9.766, 22.143], [10.721, 9.437, 17.703], [9.366, 5.959, 23.674], [4.118, 3.102, 21.664], [0.564, 6.875, 18.142], [4.115, 5.628, 21.86], [0.703, 3.082, 19.58], [5.91, 3.834, 19.809], [4.548, 1.48, 18.444], [9.336, 7.032, 19.889], [9.351, 3.15, 23.628], [7.606, 3.099, 21.667], [2.362, 9.77, 22.137], [7.901, 1.806, 14.47], [0.61, 5.627, 21.859], [4.195, 8.102, 19.532], [2.312, 4.303, 20.1], [9.422, 5.632, 18.321], [9.615, 1.806, 19.442], [2.316, 9.222, 19.898], [0.597, 4.291, 17.976], [2.242, 5.488, 17.49], [9.782, 5.795, 16.113], [0.608, 8.352, 21.659], [7.616, 7.106, 23.251], [7.778, 3.021, 19.531], [7.617, 8.351, 21.662], [10.325, 3.513, 14.459], [5.904, 7.012, 19.587], [1.039, 4.971, 14.269], [2.217, 4.494, 15.618], [9.817, 10.563, 14.213], [6.082, 0.36, 16.028], [6.316, 7.953, 11.445], [7.203, 1.928, 11.403], [7.119, 4.339, 15.054], [7.355, 1.421, 18.498], [2.569, 0.118, 17.526], [5.863, 5.348, 17.666], [6.776, 8.269, 15.916], [3.249, 7.33, 13.907], [6.219, 0.99, 14.277], [1.674, 7.848, 11.957], [6.6, 4.219, 12.387], [8.159, 3.972, 17.691]]}, "run_times": ["melt and quench of 2 cells with the learned potential PET-MAD, 64 runs (162 atoms): 2,706 to 5,179 s each on 4 vCPUs (AMD EPYC, Intel Xeon).", "r²SCAN relaxation, 128 runs (162 atoms): 121 to 1,333 s each on 16 vCPUs (AMD EPYC, Intel Xeon).", "HSE06 single point, 4 runs (162 atoms): 609 to 1,243 s each on 16 vCPUs (AMD EPYC, Intel Xeon)."]}